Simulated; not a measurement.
{"film": "hydrogenated amorphous silicon carbonitride (SiCN:H) with 39% H", "gas": "Cl₂", "method": "Plane-wave PAW DFT in VASP 6.6.1, at Γ, in fixed periodic cells with one neutral molecule or atom of the gas. The learned potential PET-MAD-S 1.6, with D3, proposed the sites and paths, and chose the optimiser's steps. Any structure here was then relaxed on r²SCAN+rVV10's own forces, with a cutoff of 400 eV and VASP's standard PAW datasets for most non-metals. Those settings also gave the vibrations, and leave multiple bonds such as N₂'s about 1% too long. Energies are single points at those structures, with more accurate datasets and a cutoff of 600 eV, in r²SCAN+rVV10, rev-vdW-DF2, PBE0-D3(BJ) and r²SCAN. The last lacks long-range dispersion, and any of them may prefer another site or path than the first's. Spin is assumed to be absent. Energies have no zero-point or thermal term, unless they say so.", "cells": "The film is modelled by 5 periodic cells, with no surface, which were chosen from 12 for a low energy and a wide gap. Each was built from chosen groups, with no dangling bond, by Wooten, Winer and Weaire's bond switching on our own rough springs, at a chosen 1.9 g/cm³, so its chemistry is assumed, and a deposited film has more defects. The learned potential PET-MAD-S 1.6 then relaxed each, with or without a brief anneal, and kept whichever of 50 or more local disturbances lowered it, and r²SCAN+rVV10 relaxed it to zero stress. This case tried 5 of them, with their atoms relaxed again in VASP.", "check_against_measurements": "This case has no verdict of its own. r²SCAN+rVV10's medians, with zero-point energy, were compared with measurements by marks that were set beforehand. For He, Ne, H₂, O₂, Ar and N₂ in plain, melt-quenched amorphous SiO₂ they're 0.07 eV from silica glass's heats of solution on average, and five bind too strongly. That passes the mark of 0.1 eV, but is 64% of their mean size, so it shows little more than that they're small. SiO₂ of ordinary density that was built by bond switching does the same.", "known_errors": "These are in r²SCAN+rVV10, with percentages of the values' mean size. A case's cells scatter by 0.12 eV (33%) on average, as a standard deviation, so a median of five is itself rough. In cells of 22 films, nearly all of light elements, eight k-points, relaxing at the final settings, or single points in a second code (our DFT code) each moved the value by at most 0.006 eV (under 2%) on average, as did eight copies of the cell with one molecule, in the learned potential. A harder search from another seed found a site more than 0.05 eV lower in 1 of 30 cells, by 0.38 eV (57% of that one).", "film_alone": {"atoms_in_a_cell": {"Si": 36, "N": 22, "C": 28, "H": 54}, "density_g_per_cm3": 1.9, "median_gap_at_Γ_eV": {"r²SCAN+rVV10": 3.89, "rev-vdW-DF2": 3.31, "PBE0-D3(BJ)": 5.46, "r²SCAN": 3.99}}, "definitions": "A cell's energy of solution is that of moving one molecule or atom from the vacuum to the lowest site found in that cell, and is negative where it binds. The gas has to stay whole, with no new covalent bond, though it may bind to a metal's ion, and H₂O, NH₃, HF and H₂ to any cation. The potential relaxed it from dozens of starts in each cell, and r²SCAN+rVV10 from the lowest few of those. A real film also has rare sites that cells so small lack, which could hold the first of a gas more tightly. The gas's vibrations are harmonic, with the film held. One whose force constant is negative or under 0.05 eV/Å² is listed as soft, and is raised to that wherever it's used. The film's strain energy is that of its atoms as they stand, with the gas taken away, minus the relaxed film's. Two of the film's atoms count as bonded up to 0.33 Å beyond their covalent radii's sum, but not a metal to a metal, Si or Ge, nor two cations that only share an edge. A bond is listed as broken or made only if their distance also changes by more than 0.5 Å.", "cells_with_a_value": 5, "doubts": ["Some of these results are doubtful; see the notes after them."], "free_gas_in_r²SCAN+rVV10": {"bonds_Å": [1.98], "wavenumbers_per_cm": [560]}, "median_energy_of_solution_eV": {"r²SCAN+rVV10": -0.47, "rev-vdW-DF2": -0.43, "PBE0-D3(BJ)": -0.35, "r²SCAN": -0.04}, "methods_with_dispersion_agree": {"on_the_sign": true, "spread_eV": 0.12, "as_a_percent_of_r²SCAN+rVV10's": 26}, "r²SCAN+rVV10's_median_with_the_gas's_zero-point_energy_eV": -0.45, "by_cell": {"cell 1": {"energy_above_the_free_gas_eV": {"r²SCAN+rVV10": -0.48, "rev-vdW-DF2": -0.43, "PBE0-D3(BJ)": -0.45, "r²SCAN": -0.11}, "r²SCAN+rVV10": {"zero-point_energy_above_the_free_gas's_eV": 0.02, "gas's_wavenumbers_per_cm": [40, 50, 60, 80, 90, 510], "gas's_bonds_Å": [1.999], "nearest_contacts_Å": "Cl···H 2.44, Cl···H 2.81, Cl···H 2.84, Cl···H 2.85, Cl···H 2.86, Cl···H 2.91", "gas's_Bader_charge": -0.06, "from_its_centre_to_the_untouched_film's_nearest_atom_Å": 2.85, "film's_largest_move_Å": "H 0.62", "film's_strain_energy_eV": 0.05, "film's_bonds_changed": "none", "gas's_atoms_from_its_centre_Å": "Cl 0.88 -0.27 -0.40; Cl -0.88 0.27 0.40", "film's_atoms_within_4_Å_of_that_centre": "H -0.35 -2.25 1.76; H 0.30 -3.05 -0.07; H 1.08 2.91 -0.98; H -3.22 0.43 1.07; H -0.49 -0.74 -3.30; H 1.45 3.11 0.71; H 1.24 -0.37 -3.30; H 3.11 1.14 -1.37; H 3.33 0.02 1.38; H -2.50 1.12 2.56; H 3.38 -0.60 -1.71; C 1.20 3.67 -0.19; H -3.63 -1.25 -0.50; H -1.55 3.59 -0.33; C -3.28 1.25 1.80; C -0.62 -3.05 2.46"}}, "cell 2": {"energy_above_the_free_gas_eV": {"r²SCAN+rVV10": -0.38, "rev-vdW-DF2": -0.34, "PBE0-D3(BJ)": -0.35, "r²SCAN": 0.04}, "r²SCAN+rVV10": {"zero-point_energy_above_the_free_gas's_eV": 0.02, "gas's_wavenumbers_per_cm": [60, 70, 90, 110, 110, 500], "gas's_bonds_Å": [1.998], "nearest_contacts_Å": "Cl···H 2.37, Cl···H 2.38, Cl···H 2.61, Cl···H 2.68, Cl···H 2.80, Cl···H 2.86", "gas's_Bader_charge": -0.07, "from_its_centre_to_the_untouched_film's_nearest_atom_Å": 2.69, "film's_largest_move_Å": "H 0.29", "film's_strain_energy_eV": 0.07, "film's_bonds_changed": "none", "gas's_atoms_from_its_centre_Å": "Cl -0.94 0.14 -0.31; Cl 0.94 -0.14 0.31", "film's_atoms_within_4_Å_of_that_centre": "H -0.07 -1.78 2.06; H 1.79 1.14 -2.03; H -0.08 1.85 2.34; H 1.50 -2.38 -1.05; H 0.36 2.14 -2.18; H 0.95 -1.55 -2.51; H 2.46 -0.05 2.12; H -2.77 1.16 -1.44; N 0.22 2.76 1.99; C 1.46 2.17 -2.23; H -2.15 1.72 2.10; H 2.66 2.04 1.00; C 1.28 -2.52 -2.11; H -1.75 2.95 -0.98; C -0.08 -2.04 3.12; H -3.56 1.36 0.16; Si -0.56 3.76 0.86; H 0.44 -3.20 -2.19; H -2.42 0.28 3.07; C -3.70 1.03 -0.87"}}, "cell 3": {"energy_above_the_free_gas_eV": {"r²SCAN+rVV10": 0.21, "rev-vdW-DF2": 0.21, "PBE0-D3(BJ)": 0.26, "r²SCAN": 0.68}, "r²SCAN+rVV10": {"zero-point_energy_above_the_free_gas's_eV": 0.03, "gas's_wavenumbers_per_cm": [90, 110, 140, 160, 170, 420], "gas's_bonds_Å": [2.041], "nearest_contacts_Å": "Cl···H 2.43, Cl···N 2.51, Cl···H 2.56, Cl···H 2.62, Cl···H 2.63, Cl···H 2.65", "gas's_Bader_charge": -0.18, "from_its_centre_to_the_untouched_film's_nearest_atom_Å": 2.22, "film's_largest_move_Å": "H 0.92", "film's_strain_energy_eV": 0.37, "film's_bonds_changed": "none", "gas's_atoms_from_its_centre_Å": "Cl 0.30 -0.56 -0.80; Cl -0.30 0.56 0.80", "film's_atoms_within_4_Å_of_that_centre": "H -2.14 -1.20 0.59; H -1.10 -1.92 1.75; H 2.46 0.89 -1.18; H -0.51 -2.83 -0.50; H 2.06 1.22 1.82; H -0.13 0.95 -2.91; C -2.17 -1.70 1.56; H -3.02 -0.47 -0.99; H -3.13 1.01 0.45; N -1.96 1.19 2.57; H -0.91 3.37 0.49; N 3.27 -1.37 -0.05; Si 3.29 -0.30 -1.43; H -0.61 -0.62 -3.57; C 0.04 0.24 -3.72; H 1.65 -3.22 1.01; C -1.05 -3.40 -1.26; Si -2.86 2.13 1.38; H -2.65 -0.65 -2.70; H 1.88 3.37 -0.01; C 2.28 2.20 2.24; H 1.32 2.68 2.48; C -3.27 -1.06 -1.88; Si -2.63 -0.42 2.88; H 1.35 -3.19 -1.89"}}, "cell 4": {"energy_above_the_free_gas_eV": {"r²SCAN+rVV10": -0.47, "rev-vdW-DF2": -0.52, "PBE0-D3(BJ)": -0.3, "r²SCAN": -0.04}, "r²SCAN+rVV10": {"zero-point_energy_above_the_free_gas's_eV": 0.03, "gas's_wavenumbers_per_cm": [60, 110, 130, 170, 200, 320], "gas's_bonds_Å": [2.14], "nearest_contacts_Å": "Cl···N 2.32, Cl···H 2.51, Cl···H 2.53, Cl···H 2.73, Cl···H 2.82, Cl···H 2.85", "gas's_Bader_charge": -0.29, "from_its_centre_to_the_untouched_film's_nearest_atom_Å": 1.72, "film's_largest_move_Å": "H 0.82", "film's_strain_energy_eV": 0.28, "film's_bonds_changed": "none", "gas's_atoms_from_its_centre_Å": "Cl 0.66 0.43 0.73; Cl -0.66 -0.43 -0.73", "film's_atoms_within_4_Å_of_that_centre": "H -0.45 -1.56 1.81; H 2.32 -0.31 -1.30; H 1.07 1.84 -1.69; H -2.93 1.15 -0.04; C -1.24 -2.32 1.75; H -1.09 -2.90 0.83; N -2.46 -0.94 -2.10; H 1.95 -1.46 2.54; H 2.40 1.52 2.17; C 3.37 0.01 -1.32; Si -2.57 0.84 -2.50; H -0.55 3.18 1.98; C -3.34 1.57 -0.96; Si 0.76 2.31 -3.05; H 1.28 -3.51 1.13; Si -2.96 -1.67 1.93; N -3.83 -0.81 0.69"}}, "cell 5": {"energy_above_the_free_gas_eV": {"r²SCAN+rVV10": -0.99, "rev-vdW-DF2": -1.06, "PBE0-D3(BJ)": -0.77, "r²SCAN": -0.56}, "r²SCAN+rVV10": {"zero-point_energy_above_the_free_gas's_eV": 0.02, "gas's_wavenumbers_per_cm": [40, 70, 130, 180, 190, 300], "gas's_bonds_Å": [2.203], "nearest_contacts_Å": "Cl···N 2.21, Cl···H 2.65, Cl···H 2.69, Cl···Si 2.91, Cl···H 2.99, Cl···H 2.99", "gas's_Bader_charge": -0.37, "from_its_centre_to_the_untouched_film's_nearest_atom_Å": 2.8, "film's_largest_move_Å": "H 0.19", "film's_strain_energy_eV": 0.17, "film's_bonds_changed": "none", "gas's_atoms_from_its_centre_Å": "Cl -0.69 0.48 0.72; Cl 0.69 -0.48 -0.72", "film's_atoms_within_4_Å_of_that_centre": "H 1.55 0.94 2.06; H -1.34 -2.43 0.51; H 1.91 2.35 0.08; H -0.46 -1.99 2.47; N -1.97 1.64 2.08; H -1.74 2.70 -1.05; H 3.30 -0.61 0.90; H 1.50 -3.05 -0.77; H -3.40 0.92 -0.46; H 1.80 2.21 -2.22; H 1.02 -3.33 1.33; N 2.13 1.06 2.89; Si -1.60 3.18 1.29; H 1.01 0.21 -3.65; N -2.24 3.11 -0.27; H -1.09 -2.98 -2.24; H -0.19 -0.69 3.91"}}}, "notes_on_the_results": {"doubts": ["The gas broke up or bonded to the film in 411 of the learned potential's 504 relaxations to a site, and in r²SCAN+rVV10's runs at 3 of 12 sites. Those runs are left out. Many starts force it into tight places, so that share isn't a likelihood. Such a reaction could hold it more tightly, or carry it through in another form.", "At cell 5's lowest site, the gas has taken 0.4 of an electron, so it's partly an ion, which semilocal functionals tend to favour."]}, "run_times": ["r²SCAN+rVV10 relaxation and vibrations of the free gas, in VASP (2 atoms): 328 s on 16 vCPUs (AMD EPYC).", "single points in r²SCAN+rVV10, then rev-vdW-DF2, then r²SCAN, then PBE0-D3(BJ), in VASP, 11 runs (2 to 142 atoms): 321 to 1,422 s each on 16 vCPUs (AMD EPYC, Intel Xeon).", "r²SCAN+rVV10 relaxation of the film alone, in VASP, 8 runs (140 atoms): 214 to 271 s each on 16 vCPUs (AMD EPYC, Intel Xeon).", "the search for sites and paths with the learned potential PET-MAD-S 1.6, 5 runs (142 atoms): 829 to 1,189 s each on 16 vCPUs (AMD EPYC).", "r²SCAN+rVV10 relaxation of the gas at a site, in VASP, 12 runs (142 atoms): 170 to 580 s each on 16 vCPUs (AMD EPYC, Intel Xeon).", "single points in r²SCAN+rVV10, in VASP, 5 runs (140 atoms): 217 to 340 s each on 16 vCPUs (AMD EPYC).", "r²SCAN+rVV10 vibrations of the gas in the held film, in VASP, 5 runs (142 atoms): 665 to 789 s each on 16 vCPUs (AMD EPYC, Intel Xeon)."]}